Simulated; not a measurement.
{"formula": "FeNiAs", "space_group": "Pm", "property": "electric field gradients and quadrupole couplings", "method": {"name": "r²SCAN", "program": "our DFT code", "known_error": "In our tests on 74 crystals, none a known magnet or with a U, 83 quadrupole couplings lay typically 10% from the measured ones, but small ones can be far off, and in four salts with nearly degenerate d orbitals Fe's Mössbauer splittings were mostly 1.6 to 3 times too large."}, "notes": ["The gradients are for atoms at rest. Vzz is the tensor's principal value of largest size. A coupling is the size of eQVzz/h, for the isotope's tabulated quadrupole moment Q (Stone, IAEA, INDC(NDS)-0833, 2021). A site's number counts its element's sites in the structure's order.", "The gradients are those of the magnetic state, whose order, uneven filling of the orbitals or slight distortion can give a site a gradient or an asymmetry that the structure's symmetry forbids. Where it makes a site's atoms differ, the largest is given. An NQR line leaves out the hyperfine field of that order, which would split it.", "The remaining notes are on the crystal's structure and ground state.", "r²SCAN puts the magnetic metals Cr, Fe and Co too low in energy beside many of their compounds, so one that has been made can seem unstable, most of all where that element is among its competing phases.", "r²SCAN can give a metal moments that are too large, or that the real one lacks, and can choose the wrong order."], "caution": "Some of these results are doubtful; see the notes after them.", "structure": {"cell": {"a": 5.997, "b": 3.664, "c": 6.039, "beta": 119.3}, "sites": [["Fe", "1a", 0, 0, 0], ["Fe", "1a", 0.1787, 0, 0.6253], ["Fe", "1a", 0.5802, 0, 0.4175], ["Ni", "1b", 0.3412, 0.5, 0.0174], ["Ni", "1b", 0.582, 0.5, 0.7603], ["Ni", "1b", 0.8405, 0.5, 0.2661], ["As", "1a", 0.5953, 0, 0.0165], ["As", "1b", 0.254, 0.5, 0.3466], ["As", "1b", 0.9207, 0.5, 0.6803]], "relaxed_in": "r²SCAN", "starting_structure": "a calculated one from the Open Quantum Materials Database"}, "values": {"sites": {"Fe1": {"Vzz_1e21_V_per_m2": 4.64, "asymmetry": 0.94}, "Fe2": {"Vzz_1e21_V_per_m2": 4.22, "asymmetry": 0.69}, "Fe3": {"Vzz_1e21_V_per_m2": -4.58, "asymmetry": 0.92}, "Ni1": {"Vzz_1e21_V_per_m2": -1.62, "asymmetry": 0.35, "isotope": "61Ni", "quadrupole_coupling_size_MHz": 6.36, "highest_NQR_line_MHz": 3.24}, "Ni2": {"Vzz_1e21_V_per_m2": -1.64, "asymmetry": 0.36, "isotope": "61Ni", "quadrupole_coupling_size_MHz": 6.44, "highest_NQR_line_MHz": 3.29}, "Ni3": {"Vzz_1e21_V_per_m2": -1.38, "asymmetry": 0.89, "isotope": "61Ni", "quadrupole_coupling_size_MHz": 5.39, "highest_NQR_line_MHz": 3.03}, "As1": {"Vzz_1e21_V_per_m2": -2.55, "asymmetry": 0.33, "Vzz_axis": "along b", "isotope": "75As", "quadrupole_coupling_size_MHz": 19.2, "highest_NQR_line_MHz": 9.75}, "As2": {"Vzz_1e21_V_per_m2": -2.62, "asymmetry": 0.71, "Vzz_axis": "along a (towards a neighbouring Ni)", "isotope": "75As", "quadrupole_coupling_size_MHz": 19.7, "highest_NQR_line_MHz": 10.6}, "As3": {"Vzz_1e21_V_per_m2": -2.71, "asymmetry": 0.51, "Vzz_axis": "at 28° to its shortest bond (to Ni)", "isotope": "75As", "quadrupole_coupling_size_MHz": 20.4, "highest_NQR_line_MHz": 10.6}}}, "ground_state": {"method": "r²SCAN", "program": "our DFT code", "energy_above_hull_meV_per_atom": 73, "magnetic_order": "antiferromagnetic"}, "notes_on_the_results": {"notes": ["By Löwdin's projections, As1's p orbital along the axis of Vzz holds 1.35 electrons, and the two across it 1.33 each on average; As2's p orbital along the axis of Vzz holds 1.35 electrons, and the two across it 1.36 each on average; As3's p orbital along the axis of Vzz holds 1.35 electrons, and the two across it 1.36 each on average. These counts move charge from anions to cations, so they compare only between sites with like neighbours, and to about 0.03 electron. In our tests an imbalance of under 0.2 electron followed the gradient poorly.", "The gradient at Ni1, Ni2 and Ni3 is less sure than the known error says. In our repeats of gradients over 0.3 × 10²¹ V/m² that passed our other checks, our DFT code's and VASP's sizes differed by over a quarter at 17 of 48 sites of Ni and 12 of 44 of Ir, against 4% of all others.", "At Fe1, Fe2, Fe3, Ni1, Ni2 and Ni3, a coarser mesh of k-points may change the gradient by up to a quarter, or by 0.04 × 10²¹ V/m² where it is small.", "Where the asymmetry is near 1, Vzz's sign and axis say little.", "The remaining notes are on the crystal's structure and ground state.", "The crystal's relaxation began in space group P-62m with 9 atoms in the primitive cell, and didn't keep that symmetry.", "A non-collinear magnetic order, of which none was calculated, is likely to be lower."]}, "run_times": {"this_property": ["Our DFT code, r²SCAN single point with electric field gradients, 2 runs (18 atoms, spin-polarised): 2.1 min (392 k-points) and 3.0 min (810 k-points) on 16 vCPUs (AMD EPYC).", "Our DFT code, r²SCAN single point (18 atoms, 700 k-points, spin-polarised): 9.9 min on 16 vCPUs (AMD EPYC).", "Together these used 4.0 vCPU-hours."]}}